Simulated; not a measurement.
{"formula": "Sc2CoPd", "space_group": "Fm-3m", "property": "relaxed structure and formation energy", "method": {"name": "r²SCAN", "program": "dft", "known_error": "On magnetic metals in our tests, it missed measured formation enthalpies by 0.08 eV per atom and volumes by 2% on average. Its competing phases and elements may have used any of our builds. Put on one zero, their energies agreed within 0.13 meV per atom in nine of ten, but about one magnetic run in fifty ended in another state."}, "notes": ["A learned potential took the relaxation's first steps, and DFT finished it. No distortion of lower symmetry was looked for, except any that an order of spins or orbitals brings, so the crystal may be unstable against one.", "The hull is built from a list of measured and predicted phases of these elements, in the same method. Most of those were relaxed by a learned potential and then loosely by DFT, which in a few left the potential's cell as it was.", "In our tests the cohesive energies of 22 transition metals missed by 0.4 eV per atom on average, and a compound carries its elements' errors in proportion.", "The states at the Fermi level are averaged over about 0.1 eV.", "The formation energy is relative to hcp Sc (ferromagnetic in r²SCAN, unlike the real metal; the moments lower that metal by about 40 meV per Sc atom), ferromagnetic fcc Co (lower in r²SCAN than its usual form) and fcc Pd (ferromagnetic in r²SCAN, unlike the real metal; the moments lower that metal by about 10 meV per Pd atom).", "r²SCAN puts the magnetic metals Cr, Fe and Co too low in energy beside many of their compounds, so one that has been made can seem unstable, most of all where that element is among its competing phases. In our tests, the formation energies of CoSb, Co₂P, Zr₂Co, HfCo₂, FeGe, FeSi and Cr₃Si lay about 0.1 to 0.2 eV per atom above measured ones, but those of Pt's alloys with Cr or Fe (CrPt₃, FePt, FePt₃ and Fe₃Pt) lay about as far below.", "r²SCAN can give a metal moments that are too large, or that the real one lacks, and can choose the wrong order."], "structure": {"cell": {"a": 6.471}, "sites": [["Sc", "8c", 0.25, 0.25, 0.25], ["Co", "4a", 0, 0, 0], ["Pd", "4b", 0.5, 0.5, 0.5]], "relaxed_in": "r²SCAN", "before_relaxation": {"source": "a calculated one from the Alexandria database", "space_group": "Fm-3m", "cell": {"a": 6.443}, "sites": [["Sc", "8c", 0.25, 0.25, 0.25], ["Co", "4a", 0, 0, 0], ["Pd", "4b", 0.5, 0.5, 0.5]]}}, "values": {"formation_energy_eV_per_atom": -0.587, "energy_above_hull_meV_per_atom": 50, "cohesive_energy_eV_per_atom": 4.81, "band_gap_eV": 0.0, "states_at_fermi_level_per_eV_per_atom": 0.46, "unenhanced_sommerfeld_coefficient_mJ_per_K2_per_mol_of_atoms": 1.09, "density_g_per_cm3": 6.26, "volume_Å3_per_atom": 16.94, "magnetic_order": "antiferromagnetic", "kind_of_order_is_decided_in_this_method": true, "net_moment_μB_per_formula_unit": 0.0, "dimensions_of_bonding": 3, "is_polar": false, "nearest_neighbours_Å": {"Sc–Co": 2.8, "Sc–Pd": 2.8}, "neighbours": {"Sc": "4 Pd at 2.80 Å, 4 Co at 2.80 Å and 6 Sc at 3.24 Å", "Co": "8 Sc at 2.80 Å and 6 Pd at 3.24 Å", "Pd": "8 Sc at 2.80 Å and 6 Co at 3.24 Å"}, "lowest_mixture_of_other_formulas": [{"formula": "Sc3Co2Pd", "space_group": "P4/mmm", "share_of_atoms": 0.5, "formation_energy_eV_per_atom": -0.53, "structure_is_from": "Alexandria"}, {"formula": "Sc3CoPd2", "space_group": "P4/mmm", "share_of_atoms": 0.5, "formation_energy_eV_per_atom": -0.721, "structure_is_from": "Alexandria"}], "energy_above_that_mixture_meV_per_atom": 39}, "notes_on_the_results": {"notes": ["The crystal lies 50 meV per atom above another structure of this formula, one from Alexandria in space group P4/mmm. That structure has a formation energy of −0.637 eV per atom and 16.8 Å³ per atom, and is listed with 4 atoms in its primitive cell. On its own mesh of k-points, that structure's gap is zero in r²SCAN.", "The relaxed crystal is itself among the listed phases, one built by analogy with a form of Sc₂IrPd."]}, "run_times": {"relaxation_and_ground_state": ["The learned potential PET-OMat, first guess at the structure, which DFT may not use (4 atoms): 8 s on 4 vCPUs (Intel Xeon).", "r²SCAN single point, 7 runs: from 2 s (4 atoms, 9×9×9 k-mesh, light settings) to 23 s (8 atoms, 432 k-points, spin-polarised, light settings) on 4 vCPUs, summing to 72 s.", "r²SCAN single point, 2 runs (spin-polarised): 11 s (16 atoms, 216 k-points, light settings) and 16 s (8 atoms, 1,728 k-points) on 16 vCPUs (AMD EPYC).", "r²SCAN relaxation (4 atoms, 8×8×8 k-mesh, spin-polarised, 5 steps): 5 s on 4 vCPUs (AMD EPYC).", "r²SCAN relaxation, 3 runs (spin-polarised, 4 steps): from 8 s (4 atoms, 15×15×15 k-mesh) to 22 s (8 atoms, 1,728 k-points) on 16 vCPUs (AMD EPYC), summing to 39 s.", "r²SCAN single point with band energies (8 atoms, 1,728 k-points, bands at 157 k-points, spin-polarised): 79 s on 16 vCPUs (Intel Xeon).", "Together these used 44 vCPU-minutes."]}}